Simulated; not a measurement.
{"material": "amorphous SiO₂/largely crystalline HfO₂ with an oxide layer of 75% Lu and 25% Al", "family": "dipole layers between amorphous silica and largely crystalline hafnia", "design": {"dopant": "Al", "codopant": "Lu", "share": 75}, "added_cations_1e14_per_cm2": {"Al": 1.81, "Lu": 5.44}, "method": "Learned potentials made this structure. NEP89 quenched the two films, and PET-MAD relaxed them, and then, with every mass set to 25 u, melted the middle of the stack at 5000 K, held it at 3200 K for 4.5 ps, cooled it to 1400 K in 9 ps and then to 100 K, and relaxed it. r²SCAN at 500 eV (PAW, Γ point, dipole correction) then relaxed it for up to 12 steps, towards 0.12 eV/Å. Atoms tagged 0 stayed where the potentials put them, and those tagged 2 moved as one body. The undoped stacks' and crystalline oxides' values were calculated beforehand in the DFT code, with the same PAW files. A threshold shift is the vacuum step of a blank, which is the same stack with a layer of HfO₂, less this stack's.", "check_against_measurements": "This method missed its check: for six elements, differences between mean shifts were 0.32 V off, where 0.25 was allowed and predicting no change gives 0.44. That supports a large change's direction, and not its size. The other quantities are unchecked. Measured with Al alone, in other stacks: +40 mV for each 10¹⁴/cm² (Suarez-Segovia et al., IEEE Electron Device Letters), and +0.12 V for 0.56 nm of its oxide (Zheng et al., IEEE Transactions on Electron Devices, 2022). No measured shift was compared for Lu.", "limits": "There is no silicon channel, gate metal or fixed charge, and the layer was put at the interface by hand. The potentials have no explicit long-range electrostatics. PET-MAD's energies favour large dipoles more than r²SCAN's do, so it probably exaggerates differences between layers. The slab's free faces can set its gap. The melt's height is fixed by an assumed volume for each oxide, which the added thickness mostly repeats.", "note": "This is one small glass. Its step scatters from glass to glass by 0.6 to 1.2 V, depending on the layer, so only the mean of many is a prediction. A state's shares are as the DFT code divides it among the atoms, and another division would give other shares.", "zero_of_the_shifts": "The blank only adds HfO₂ to HfO₂, which should shift nothing, yet its vacuum step lies 0.26 ± 0.05 V from that of the stack with no layer, for an unknown cause. So the zero of these shifts is unsure by about that much, and those from the blank were mostly more negative than the measured ones. This layer's mean shift is negative from the blank and positive from the stack with no layer, so the calculation doesn't show which way it moves a threshold.", "threshold_shift_of_all_cells_V": {"mean": -0.116, "standard_error": 0.075, "cells": 128, "mean_from_the_stack_with_no_layer": 0.149}, "r2SCAN": {"vacuum_step_hafnia_less_silica_eV": -2.687, "slab_gap_eV": 2.544, "highest_filled_state_shares": {"Si": 0.01, "O": 0.85, "Hf": 0.0, "Lu": 0.14, "Al": 0.0}, "lowest_empty_state_shares": {"Si": 0.0, "O": 0.4, "Hf": 0.6, "Lu": 0.0, "Al": 0.0}, "threshold_shift_V": 0.909, "largest_force_left_eV_per_angstrom": 0.107, "dopants": {"Al": {"effective_coordination_number": 3.93, "oxygen_bond_angstrom": 1.764, "share_of_its_oxygens_on_Si": 0.38, "share_of_its_oxygens_on_Hf": 0.5}, "Lu": {"effective_coordination_number": 4.88, "oxygen_bond_angstrom": 2.208, "share_of_its_oxygens_on_Si": 0.54, "share_of_its_oxygens_on_Hf": 0.46}}, "Si_O_Si_bridges": 40, "oxygens_on_one_Si": 16, "O_O_bonds": 0}, "structure_from_the_learned_potentials": {"cell_angstrom": [10.5, 10.5, 29.0], "elements": "Si O O Si O O O O O O O O O O Si O O O O Si O Si O Si O O O Si O O Si O Si Si O O O O O Si O O Si Si Si Si Si O O O O O O Si Si O O O Si Si Si Si O O O O O O Si Si O O O O O Hf O O Hf Hf O O O Hf Hf O Hf O Hf O O Hf O O O O O O O O O O Hf Hf O Hf O Hf Hf Hf O O Hf O O O O O O O O Hf O O O O O O Hf O O Hf O Hf Hf O Hf O Hf Hf Hf O O O O Lu Lu O Lu O Lu O Al O O Lu O O Al O O Lu O O", "tags": "01100000110010110111111101010010011001101110101111100110110000110000011012222112121222122211122222122121112111112111221112112121122211112221212211111111111111111111", "positions_angstrom": [[5.218, 5.362, 8.041], [4.841, 6.939, 12.31], [10.321, 3.861, 9.563], [4.324, 3.213, 6.153], [1.137, 1.319, 5.968], [6.629, 0.207, 6.171], [0.399, 10.289, 8.123], [4.559, 6.758, 7.482], [0.304, 3.602, 12.368], [1.276, 6.013, 11.471], [2.836, 3.386, 5.511], [2.194, 7.564, 6.698], [0.991, 8.304, 9.94], [7.838, 1.337, 8.288], [1.41, 3.898, 9.066], [9.267, 6.359, 10.037], [4.456, 1.588, 6.281], [9.003, 8.97, 9.81], [3.825, 3.308, 15.106], [9.829, 2.215, 12.217], [5.409, 5.345, 9.626], [4.503, 9.736, 9.495], [4.071, 0.321, 10.629], [5.212, 0.082, 16.581], [0.028, 6.51, 5.55], [8.703, 10.054, 14.09], [10.154, 7.907, 7.704], [1.083, 7.643, 11.442], [5.563, 3.87, 5.276], [4.366, 4.037, 7.575], [1.602, 4.443, 11.768], [4.326, 9.26, 6.33], [7.028, 4.199, 5.978], [10.117, 5.415, 9.048], [10.035, 7.925, 12.014], [3.38, 8.829, 8.694], [7.637, 2.713, 6.187], [5.449, 8.655, 10.256], [2.128, 8.413, 12.346], [1.472, 2.885, 6.247], [2.702, 4.33, 12.941], [7.42, 7.621, 11.554], [5.855, 8.068, 11.73], [0.607, 7.782, 6.38], [3.41, 6.051, 16.185], [0.201, 0.11, 6.501], [8.857, 7.717, 10.878], [6.261, 4.535, 11.995], [4.832, 2.892, 10.498], [0.35, 1.018, 12.452], [6.665, 1.018, 10.735], [1.792, 2.91, 7.839], [9.182, 0.542, 6.19], [5.966, 4.08, 10.512], [7.749, 1.891, 9.838], [9.522, 5.233, 7.6], [7.242, 3.433, 9.722], [2.224, 3.72, 10.44], [10.381, 8.952, 8.936], [7.81, 1.194, 6.686], [5.103, 0.162, 6.723], [3.623, 8.076, 7.269], [1.27, 5.52, 8.713], [9.063, 1.893, 10.799], [5.194, 0.178, 8.33], [0.514, 9.245, 5.666], [6.644, 5.122, 7.273], [0.252, 3.848, 5.774], [9.777, 5.136, 6.012], [5.103, 1.462, 11.222], [4.651, 1.295, 17.554], [8.309, 4.967, 5.291], [1.876, 9.488, 17.939], [5.438, 8.484, 21.899], [5.439, 5.765, 21.714], [1.941, 7.019, 23.296], [1.94, 5.766, 21.714], [1.829, 8.958, 14.918], [8.057, 3.359, 18.543], [5.436, 1.764, 23.288], [6.865, 9.751, 20.148], [3.686, 0.471, 23.652], [3.967, 9.852, 19.939], [7.187, 9.602, 22.185], [0.188, 4.357, 22.202], [1.935, 3.239, 21.906], [5.563, 8.447, 19.293], [7.184, 2.911, 23.722], [8.935, 1.764, 23.29], [8.937, 3.242, 21.909], [8.652, 2.432, 13.397], [0.153, 5.397, 16.649], [5.827, 9.567, 17.698], [7.187, 8.166, 23.718], [1.931, 0.515, 21.701], [8.942, 5.77, 21.72], [8.934, 0.517, 21.701], [1.94, 8.486, 21.898], [8.695, 8.552, 19.018], [0.185, 2.91, 23.724], [5.436, 0.513, 21.7], [4.058, 7.093, 19.557], [3.687, 4.354, 22.195], [2.066, 0.246, 19.558], [0.519, 4.279, 20.121], [1.855, 3.477, 18.968], [3.689, 8.167, 23.717], [2.172, 6.406, 19.758], [5.408, 2.996, 16.144], [10.308, 1.687, 16.909], [6.575, 6.8, 18.926], [1.791, 5.387, 18.163], [5.438, 7.018, 23.297], [0.405, 7.272, 19.566], [3.514, 4.566, 19.974], [1.38, 1.558, 18.346], [7.184, 0.469, 23.657], [3.691, 5.722, 23.669], [6.081, 3.627, 17.99], [9.544, 10.418, 17.559], [0.199, 10.03, 20.044], [3.688, 9.602, 22.181], [7.071, 1.62, 19.366], [9.108, 5.069, 18.058], [7.189, 5.723, 23.675], [10.318, 7.349, 16.661], [8.939, 8.488, 21.907], [9.475, 2.058, 18.994], [8.688, 0.201, 19.477], [5.438, 3.238, 21.903], [0.196, 5.723, 23.678], [1.934, 1.764, 23.289], [8.528, 2.683, 16.526], [5.162, 1.108, 19.619], [5.3, 5.223, 19.082], [7.201, 4.557, 20.047], [0.189, 9.604, 22.183], [0.183, 0.469, 23.658], [8.941, 7.021, 23.303], [10.446, 8.64, 18.077], [7.187, 4.356, 22.2], [0.721, 1.391, 15.205], [3.685, 2.912, 23.718], [0.192, 8.167, 23.716], [6.661, 3.904, 14.922], [3.726, 8.338, 13.71], [1.686, 3.38, 14.694], [2.0, 5.392, 15.615], [4.791, 4.868, 13.394], [3.372, 1.959, 19.816], [0.214, 10.014, 13.856], [9.869, 4.493, 15.046], [8.418, 3.48, 14.839], [4.387, 5.128, 17.162], [6.113, 1.0, 15.573], [6.954, 0.448, 13.542], [3.136, 7.417, 16.991], [5.694, 9.223, 12.904], [2.645, 8.974, 16.418], [0.908, 3.444, 17.031], [4.122, 9.745, 15.754], [8.706, 6.468, 19.63], [4.209, 6.461, 14.81], [5.191, 1.58, 12.801]]}, "structure_after_r2SCAN": {"cell_angstrom": [10.5, 10.5, 29.0], "elements": "Si O O Si O O O O O O O O O O Si O O O O Si O Si O Si O O O Si O O Si O Si Si O O O O O Si O O Si Si Si Si Si O O O O O O Si Si O O O Si Si Si Si O O O O O O Si Si O O O O O Hf O O Hf Hf O O O Hf Hf O Hf O Hf O O Hf O O O O O O O O O O Hf Hf O Hf O Hf Hf Hf O O Hf O O O O O O O O Hf O O O O O O Hf O O Hf O Hf Hf O Hf O Hf Hf Hf O O O O Lu Lu O Lu O Lu O Al O O Lu O O Al O O Lu O O", "tags": "01100000110010110111111101010010011001101110101111100110110000110000011012222112121222122211122222122121112111112111221112112121122211112221212211111111111111111111", "positions_angstrom": [[5.218, 5.362, 8.041], [4.915, 6.874, 12.245], [10.364, 3.855, 9.565], [4.324, 3.213, 6.153], [1.137, 1.319, 5.968], [6.629, 0.207, 6.171], [0.399, 10.289, 8.123], [4.559, 6.758, 7.482], [0.408, 3.541, 12.33], [1.376, 5.973, 11.482], [2.836, 3.386, 5.511], [2.194, 7.564, 6.698], [1.006, 8.239, 9.871], [7.838, 1.337, 8.288], [1.446, 3.901, 9.058], [9.326, 6.337, 10.04], [4.456, 1.588, 6.281], [9.032, 8.973, 9.85], [3.794, 3.01, 15.217], [9.913, 2.176, 12.094], [5.423, 5.339, 9.625], [4.522, 9.719, 9.48], [4.116, 0.297, 10.635], [5.285, -0.285, 16.323], [0.028, 6.51, 5.55], [8.762, 9.943, 13.869], [10.154, 7.907, 7.704], [1.163, 7.589, 11.358], [5.563, 3.87, 5.276], [4.366, 4.037, 7.575], [1.71, 4.397, 11.751], [4.326, 9.26, 6.33], [7.028, 4.199, 5.978], [10.153, 5.396, 9.029], [10.131, 7.89, 11.996], [3.38, 8.829, 8.694], [7.637, 2.713, 6.187], [5.502, 8.62, 10.186], [2.221, 8.44, 12.159], [1.472, 2.885, 6.247], [2.828, 4.224, 12.903], [7.479, 7.562, 11.53], [5.912, 8.007, 11.644], [0.607, 7.782, 6.38], [3.298, 5.999, 16.061], [0.201, 0.11, 6.501], [8.924, 7.684, 10.877], [6.361, 4.516, 11.949], [4.875, 2.884, 10.483], [0.429, 0.971, 12.284], [6.716, 1.032, 10.786], [1.792, 2.91, 7.839], [9.182, 0.542, 6.19], [6.01, 4.071, 10.477], [7.779, 1.889, 9.814], [9.522, 5.233, 7.6], [7.28, 3.428, 9.692], [2.302, 3.708, 10.4], [10.381, 8.952, 8.936], [7.81, 1.194, 6.686], [5.103, 0.162, 6.723], [3.623, 8.076, 7.269], [1.297, 5.518, 8.698], [9.14, 1.857, 10.685], [5.194, 0.178, 8.33], [0.514, 9.245, 5.666], [6.644, 5.122, 7.273], [0.252, 3.848, 5.774], [9.777, 5.136, 6.012], [5.117, 1.464, 11.223], [4.794, 0.886, 17.376], [8.309, 4.967, 5.291], [1.76, 9.434, 17.669], [5.354, 8.316, 21.623], [5.355, 5.596, 21.438], [1.857, 6.851, 23.02], [1.856, 5.597, 21.438], [1.767, 8.778, 14.703], [7.953, 3.214, 18.27], [5.352, 1.596, 23.012], [6.763, 9.62, 19.854], [3.602, 0.302, 23.376], [3.909, 9.736, 19.65], [7.103, 9.433, 21.908], [0.104, 4.188, 21.926], [1.851, 3.071, 21.63], [5.511, 8.283, 18.998], [7.1, 2.743, 23.446], [8.85, 1.596, 23.014], [8.853, 3.074, 21.633], [8.685, 2.351, 13.224], [0.053, 5.292, 16.379], [5.901, 9.045, 17.241], [7.102, 7.997, 23.442], [1.847, 0.347, 21.425], [8.857, 5.602, 21.444], [8.85, 0.349, 21.425], [1.855, 8.318, 21.622], [8.632, 8.413, 18.784], [0.101, 2.742, 23.447], [5.352, 0.345, 21.424], [4.007, 6.961, 19.365], [3.603, 4.186, 21.918], [1.984, 0.128, 19.274], [0.377, 4.084, 19.868], [1.729, 3.334, 18.7], [3.605, 7.999, 23.441], [2.128, 6.281, 19.465], [5.508, 2.596, 15.889], [10.192, 1.537, 16.622], [6.538, 6.633, 18.807], [1.67, 5.213, 17.932], [5.354, 6.849, 23.021], [0.352, 7.139, 19.301], [3.409, 4.428, 19.73], [1.247, 1.435, 18.095], [7.1, 0.301, 23.381], [3.607, 5.554, 23.393], [5.929, 3.412, 17.719], [9.446, 10.274, 17.295], [0.124, 9.898, 19.782], [3.604, 9.434, 21.904], [7.016, 1.492, 19.172], [9.027, 4.914, 17.796], [7.104, 5.554, 23.398], [10.194, 7.23, 16.408], [8.854, 8.32, 21.63], [9.371, 1.917, 18.685], [8.612, 0.059, 19.206], [5.354, 3.07, 21.627], [0.112, 5.555, 23.402], [1.85, 1.596, 23.013], [8.369, 2.536, 16.234], [5.093, 1.029, 19.425], [5.209, 5.082, 18.856], [7.122, 4.355, 19.791], [0.105, 9.436, 21.906], [0.099, 0.301, 23.382], [8.856, 6.852, 23.027], [10.36, 8.511, 17.811], [7.103, 4.188, 21.924], [0.736, 1.212, 15.014], [3.601, 2.743, 23.442], [0.108, 7.998, 23.44], [6.558, 3.793, 14.697], [3.757, 8.299, 13.57], [1.776, 3.166, 14.591], [1.966, 5.245, 15.432], [4.901, 4.867, 13.348], [3.284, 1.85, 19.493], [0.263, 9.861, 13.576], [9.669, 4.505, 14.83], [8.323, 3.429, 14.595], [4.31, 5.212, 17.081], [6.18, 0.648, 15.329], [7.072, 0.369, 13.25], [2.862, 7.312, 16.9], [5.738, 9.176, 12.789], [2.54, 8.862, 16.202], [0.774, 3.303, 16.74], [4.041, 9.569, 15.532], [8.67, 6.314, 19.36], [4.149, 6.454, 14.74], [5.193, 1.577, 12.807]]}, "run_times": ["melt and quench of 2 cells with the learned potential PET-MAD, 64 runs (164 atoms): 2,341 to 5,345 s each on 4 vCPUs (AMD EPYC, Intel Xeon).", "r²SCAN relaxation, 128 runs (164 atoms): 129 to 1,800 s each on 16 vCPUs (AMD EPYC, Intel Xeon).", "HSE06 single point, 4 runs (164 atoms): 453 to 1,175 s each on 16 vCPUs (AMD EPYC, Intel Xeon)."]}